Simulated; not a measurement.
{"property": "binding of a point defect to a dislocation", "host": "AlAs", "host_structure": "zinc-blende", "dislocation": "perfect 60° dislocation", "burgers_vector": "1/2⟨110⟩, 4.02 Å long", "line": "⟨110⟩", "glide_plane": "{111}", "core": "As core", "form": "glide set, with a 5/7 ring and a single period (rings as seen along the line)", "defect": "In in place of Al", "series": ["Substitutes for Al, and its vacancy, at the perfect 60° dislocation (As core) in AlAs, by defect", "In in place of Al at the dislocations of AlAs, by dislocation"], "definition": "The defect's energy in the perfect crystal less that at its best place found at the core, each over the same cell without it, so that a positive value means attraction. The defect is defined by the atoms added and removed, and may take any shape. The main value has the Fermi level at the middle of each method's own gap, and on each side the charge that HSE06 makes stable there, among those found. The cores' own bands keep their filling.", "cell": "A periodic cell of 576 atoms, 16.1 Å long along the line, has two straight dislocations of opposite sign. Each lies 20 Å from the nearest other, and the cell was strained to cancel its mean stress, except along the line. They were begun undissociated, and the cell is too small for widely split partials. The two cores are chemically unlike, and can carry opposite charges, which shifts each one's electrostatic potential. One dislocation takes the defect.", "method": "Plane-wave PAW DFT in our DFT code, at 0 K, with no vibrations or spin–orbit coupling. Every run has a cutoff of 330 eV (the middle of its fade, and below the program's default for many elements), with our DFT code's larger frozen core for As, and Gaussian smearing of 0.01 eV. r²SCAN relaxed the structures, at its own lattice. The values in HSE06 and a dielectric-dependent r²SCAN hybrid (12.1% exact exchange, which is 1/ε∞ in r²SCAN) are single points on those. Each supercell's energy follows our DFT code's search for lower electronic states, magnetic ones included. The reference is a perfect supercell of 576 atoms with the same length along the line. Forces are under 0.02 eV/Å, at the k-point (¼, ¼, ¼). Charged cells have Kumagai and Oba's correction, with r²SCAN's static permittivity (a mean of 10.3), and the two cells are aligned by the potential at the atoms farthest from the cores. A charge counts only where our own test finds its carriers bound to the defect, and not spread through the cell or along a core. A carrier that only a hybrid's own relaxation would trap is missed.", "search": "At the core the learned potential PET-MAD made 55 relaxations, from unlike sites and from random leaps. At each charge of the main search another learned potential relaxed 34 starts. DFT relaxed 26 structures: the lowest of those and some sites picked for their strain or bonding, and at other charges its own lowest and some with a bond opened. The perfect crystal was searched likewise, with 4 in DFT.", "known_errors": "This kind of calculation missed its small check against measurements. In Si, r²SCAN binds neutral O 44% and neutral B 90% more strongly than measured, and neutral Au 53% more weakly, though measurements average over sites. A weaker check of sites, mostly against images of nitride alloys, passed with 9 of 10: in eight cases in GaN, AlN and diamond (four from one experiment) r²SCAN puts the solute on the observed side of the core, as its size alone would, and in GaN it picks the dislocation that gathers more Al, but not the one that gathers more Mg. Binding energies in other hosts, and the charge levels, are unchecked. In 15 repeats, a cell with 1.8 times the atoms changed r²SCAN's binding by 0.025 eV (3%) on average, and by up to 0.08 eV (20%) for a charged dopant in GaAs. In 5, a longer line changed it by 0.016 eV (1%) on average. In 29 random cases, two searches from different seeds, one twice as wide and neither with exchanges of atoms, gave main values within 0.05 eV in 25. For a vacancy and an interstitial in SiC they differed by 0.6 and 0.7 eV (19 and 66%). In 6 cases the energy at some charge differed by over 0.1 eV, so the other charges and the levels are less sure. On 67 bindings in 14 semiconductors, r²SCAN in VASP differed by 0.024 eV (2%) on average, and at most by 0.18 eV (43%), for Cu in InP. That leaves out five in which VASP ended in another spin state, and those in which it gave no value. In 58 tests of r²SCAN, PBEsol and RPBE on small cells, these settings gave forces within 0.5% of those at 600 eV with the default cores.", "charge": {"at_the_core": 0, "in_the_perfect_crystal": 0}, "binding_energy_eV": {"r²SCAN": 0.41, "HSE06": 0.41, "dielectric-dependent r²SCAN hybrid": 0.42}, "agreement": "All find attraction. They span 0.01 eV, or 2% of their mean size.", "by_charge": {"+2": {"r²SCAN at the core": "4 As at 2.63–2.74 Å, 0.0 μB, but not stable while the clean core is neutral, so the core itself may hold these carriers", "r²SCAN in the perfect crystal": "leaves holes in a band"}, "+1": {"r²SCAN at the core": "4 As at 2.63–2.73 Å, 1.0 μB, but not stable while the clean core is neutral, so the core itself may hold these carriers", "r²SCAN in the perfect crystal": "not calculated"}, "0": {"r²SCAN at the core": "4 As at 2.63–2.73 Å, 0.0 μB", "r²SCAN in the perfect crystal": "4 As at 2.60–2.61 Å, 0.0 μB", "binding_eV": {"r²SCAN": 0.41, "HSE06": 0.41}}, "−2": {"r²SCAN at the core": "changes the other dislocation's bonds, probably by passing carriers to it", "r²SCAN in the perfect crystal": "leaves electrons in a band"}}, "charge_levels": {"about": "Transitions between the charges that count, in eV above the perfect crystal's valence edge, so with no shallow, hydrogen-like ones. HSE06 has only the charges that r²SCAN makes stable, or nearly so, in or near its gap, at the core or in the crystal. The core's are given only within the window in which the clean core stays neutral, as judged by the clean array's bands and by opening or forming a bond to trap two carriers, with like trials of one. Here it's narrowed by a deeper trap, which separate runs found by relaxing a guest's charged form without the guest.", "r²SCAN": {"crystal's_gap": 1.81, "in_the_perfect_crystal": "none found", "window": [0.59, 1.35], "at_the_core": "none found", "binding_eV_with_the_Fermi_level_at_the_window's_ends": [0.45, 0.41]}, "HSE06": {"crystal's_gap": 2.09, "in_the_perfect_crystal": "none found", "window": [0.83, 1.65], "at_the_core": "none found", "binding_eV_with_the_Fermi_level_at_the_window's_ends": [0.43, 0.41]}}, "by_place": {"about": "r²SCAN's binding at each unlike place that it relaxed, with the charge 0 there and in the perfect crystal.", "columns": ["x from the core's middle (Å)", "y", "the clean site's volume (% over the crystal's)", "nearest atoms", "binding (eV)"], "rows": [[1.0, 3.8, 9.2, "4 As at 2.63–2.73 Å", 0.41], [-2.7, 4.1, 4.3, "4 As at 2.63–2.69 Å", 0.23], [-2.3, 0.8, -3.4, "4 As at 2.58–2.68 Å", 0.04], [-8.4, 10.7, 0.1, "4 As at 2.60–2.61 Å", 0.01, "between the dislocations"], [1.3, -2.5, -6.2, "4 As at 2.57–2.61 Å", -0.17]]}, "structures_in_r²SCAN": {"about": "Of the main states. Atoms are given in Å from the guest, with z along the line, and at the core y normal to {111}. The crystal's nearest neighbours are 2.46 Å apart. A Löwdin charge depends on its basis, and suits only a comparison of the two places.", "clean_core": {"period_ang": 4.02, "in_8.03_ang_of_line": {"rings_of_3_4_5_or_7_atoms": {"5": 2, "7": 6}, "atoms_without_their_four_usual_neighbours": {"As bonded to 2 Al and 1 As": 2, "As bonded to 3 Al and 1 As": 2}}, "shortest_and_longest_bonds_ang": {"Al–As": [2.38, 2.6], "As–As": [2.46, 2.46]}, "least_and_greatest_bond_angle_deg": [81, 135]}, "at_the_core": {"ang_from_the_core's_middle": 4.0, "side": "away from the extra half-plane (stretched)", "clean_site's_Voronoi_volume_percent_over_the_crystal's": 9.2, "clean_site's_neighbours": {"As": 4}, "electron's_potential_energy_at_the_clean_site_over_the_far_atoms'_eV": -0.4, "nearest_atoms": "4 As at 2.63–2.73 Å", "ang_off_its_site": 0.05, "host_atoms_that_moved_over_0.3_bonds": 0, "Lowdin_charge_e": 0.32, "moment_added_to_the_cell_muB": 0.0, "atoms": ["In 0.00 0.00 0.00", "As 1.41 -0.74 -2.10", "As 1.41 -0.73 2.15", "As 0.00 2.71 -0.03", "As -2.63 -0.70 -0.13", "Al 0.04 0.04 4.04", "Al 0.03 0.04 -4.05", "Al 1.82 -3.19 -1.86", "As -0.21 -4.04 -0.90", "Al 3.69 0.22 -1.89", "Al -3.70 0.21 1.90", "Al -1.17 3.51 1.97", "Al -1.17 3.51 -2.07", "Al 2.35 3.54 0.04", "Al 1.83 -3.18 2.21", "Al -3.70 0.21 -2.16", "Al 3.70 0.23 2.16"]}, "in_the_perfect_crystal": {"nearest_atoms": "4 As at 2.60–2.61 Å", "ang_off_its_site": 0.0, "host_atoms_that_moved_over_0.3_bonds": 0, "Lowdin_charge_e": 0.29, "moment_added_to_the_cell_muB": 0.0, "relaxation_volume_from_the_cell's_pressure_ang3": 9.7, "atoms": ["In 0.00 0.00 0.00", "As 1.23 -0.87 2.12", "As 1.23 -0.87 -2.12", "As 0.00 2.60 0.00", "As -2.46 -0.87 0.00", "Al 0.00 0.00 4.05", "Al 0.00 0.00 -4.05", "Al 2.34 3.31 0.00", "Al 3.51 0.00 2.03", "Al 3.51 0.00 -2.03", "Al -2.34 -3.31 0.00", "Al -1.17 3.31 2.03", "Al -3.51 0.00 2.02", "Al 1.17 -3.31 2.03", "Al 1.17 -3.31 -2.03", "Al -1.17 3.31 -2.03", "Al -3.51 0.00 -2.03"]}}, "run_times": ["r²SCAN relaxation of the host alone in the dipole's cell, with a search for lower electronic states, in our DFT code (576 atoms): 31 s on one H100.", "a search of a defect's sites and shapes, with the learned potential PET-MAD, 2 runs (576 atoms): 173 to 192 s each on 16 vCPUs (AMD EPYC).", "r²SCAN relaxation of the defect in the dipole's cell, with a search for lower electronic states, in our DFT code, 26 runs (576 atoms): 29 to 254 s each on one H100.", "relaxations with a learned potential, and not DFT, 7 runs (576 atoms): 4 to 8 s each on one shared H100.", "r²SCAN relaxation of the host after the guest has left, in the dipole's cell, with a search for lower electronic states, in our DFT code, 5 runs (576 atoms): 29 to 47 s each on one H100.", "HSE06 single point of the defect in the dipole's cell, with a search for lower electronic states, in our DFT code, 2 runs (576 atoms): 49 to 50 s each on one H100.", "HSE06 single point of the host alone in the dipole's cell, with a search for lower electronic states, in our DFT code (576 atoms): 49 s on one H100.", "r²SCAN relaxation of carriers that the clean core traps, in the dipole's cell, with a search for lower electronic states, in our DFT code, 8 runs (576 atoms): 31 to 216 s each on one H100.", "HSE06 single point of carriers that the clean core traps, in the dipole's cell, with a search for lower electronic states, in our DFT code, 2 runs (576 atoms): 49 to 68 s each on one H100.", "dielectric-dependent r²SCAN hybrid single point of the defect in the dipole's cell, with a search for lower electronic states, in our DFT code (576 atoms): 71 s on one H100.", "dielectric-dependent r²SCAN hybrid single point of the host alone in the dipole's cell, with a search for lower electronic states, in our DFT code (576 atoms): 70 s on one H100.", "r²SCAN relaxation of the host alone in the perfect supercell, with a search for lower electronic states, in our DFT code (576 atoms): 24 s on one H100.", "r²SCAN relaxation of the defect in the perfect supercell, with a search for lower electronic states, in our DFT code, 4 runs (576 atoms): 26 to 35 s each on one H100.", "HSE06 single point of the defect in the perfect supercell, with a search for lower electronic states, in our DFT code (576 atoms): 51 s on one H100.", "HSE06 single point of the host alone in the perfect supercell, with a search for lower electronic states, in our DFT code (576 atoms): 50 s on one H100.", "dielectric-dependent r²SCAN hybrid single point of the defect in the perfect supercell, with a search for lower electronic states, in our DFT code (576 atoms): 71 s on one H100.", "dielectric-dependent r²SCAN hybrid single point of the host alone in the perfect supercell, with a search for lower electronic states, in our DFT code (576 atoms): 72 s on one H100."]}